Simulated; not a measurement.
{"formula": "MgRh4Zn2In", "space_group": "P4/mmm", "property": "relaxed structure and formation energy", "method": {"name": "r²SCAN", "program": "dft", "known_error": "On alloys and other crystals with few anions or none in our tests, it missed measured formation enthalpies by 0.05 eV per atom and volumes by 1.5% on average. Its competing phases and elements may have used any of our builds. Put on one zero, their energies agreed within 0.13 meV per atom in nine of ten, but about one magnetic run in fifty ended in another state."}, "notes": ["A learned potential took the relaxation's first steps, and DFT finished it. No distortion of lower symmetry was looked for, except any that an order of spins or orbitals brings, so the crystal may be unstable against one.", "The hull is built from a list of measured and predicted phases of these elements, in the same method. Most of those were relaxed by a learned potential and then loosely by DFT, which in a few left the potential's cell as it was.", "In our tests the cohesive energies of 22 transition metals missed by 0.4 eV per atom on average, and a compound carries its elements' errors in proportion.", "The states at the Fermi level are averaged over about 0.1 eV.", "A label such as Zn1 counts that element's sites, in the structure's order.", "Our list of phases has no other structure of this formula, so none was compared."], "values": {"formation_energy_eV_per_atom": -0.484, "energy_above_hull_meV_per_atom": 35, "cohesive_energy_eV_per_atom": 4.09, "band_gap_eV": 0.0, "states_at_fermi_level_per_eV_per_atom": 0.39, "unenhanced_sommerfeld_coefficient_mJ_per_K2_per_mol_of_atoms": 0.91, "density_g_per_cm3": 9.8, "volume_Å3_per_atom": 14.43, "magnetic_order": "none", "dimensions_of_bonding": 3, "is_polar": false, "nearest_neighbours_Å": {"Mg–Rh": 2.64, "Rh–Zn": 2.64, "Rh–In": 2.67}, "neighbours": {"Mg": "8 Rh at 2.64 Å and 6 Zn at 3.07 Å", "Rh": "2 Mg at 2.64 Å, 4 Zn (2 at 2.64 and 2 at 2.67 Å), 2 In at 2.67 Å and 6 Rh (1 at 3.01, 4 at 3.07 and 1 at 3.12 Å)", "Zn1": "8 Rh at 2.67 Å, 4 In at 3.07 Å and 2 Mg at 3.07 Å", "Zn2": "8 Rh at 2.64 Å, 4 Mg at 3.07 Å and 2 In at 3.07 Å", "In": "8 Rh at 2.67 Å and 6 Zn at 3.07 Å"}, "lowest_mixture_of_other_formulas": [{"formula": "RhZn", "space_group": "Pm-3m", "share_of_atoms": 0.5, "formation_energy_eV_per_atom": -0.436, "structure_is_from": "the Materials Project"}, {"formula": "MgRh2In", "space_group": "Fm-3m", "share_of_atoms": 0.5, "formation_energy_eV_per_atom": -0.602, "structure_is_from": "the Materials Project"}], "energy_above_that_mixture_meV_per_atom": 35}, "structure": {"cell": {"a": 4.337, "c": 6.138}, "sites": [["Mg", "1a", 0, 0, 0], ["Rh", "4i", 0, 0.5, 0.2455], ["Zn", "1b", 0, 0, 0.5], ["Zn", "1c", 0.5, 0.5, 0], ["In", "1d", 0.5, 0.5, 0.5]], "relaxed_in": "r²SCAN", "before_relaxation": {"source": "a calculated one from the Open Quantum Materials Database", "space_group": "P4/mmm", "cell": {"a": 4.387, "c": 6.197}, "sites": [["Mg", "1a", 0, 0, 0], ["Rh", "4i", 0, 0.5, 0.2451], ["Zn", "1b", 0, 0, 0.5], ["Zn", "1c", 0.5, 0.5, 0], ["In", "1d", 0.5, 0.5, 0.5]]}}, "notes_on_the_results": {"notes": ["The formation energy is relative to hcp Mg, fcc Rh, hcp Zn and tetragonal In.", "No lower state came from starting with parallel spins. The first, coarse run had moments, which died in the relaxation."]}, "run_times": {"relaxation_and_ground_state": ["The learned potential PET-MAD, first guess at the structure, which DFT may not use (8 atoms): 15 s on 4 vCPUs (AMD EPYC).", "r²SCAN single point, 5 runs (8 atoms): from 7 s (256 k-points, light settings) to 12 s (768 k-points) on 4 vCPUs (AMD EPYC), summing to 51 s.", "r²SCAN relaxation, 2 runs (8 atoms, 360 k-points, spin-polarised, 4 steps): 13 to 14 s each on 16 vCPUs (AMD EPYC).", "r²SCAN single point with band energies (8 atoms, 392 k-points, bands at 186 k-points): 17 s on 4 vCPUs (AMD EPYC).", "Together these used 13 vCPU-minutes."]}}